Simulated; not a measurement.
{"formula": "CoNi8Rh4", "space_group": "C2/m", "property": "plasma frequency and Fermi velocity", "method": {"name": "r²SCAN", "program": "The DFT code and BoltzTraP2 26.3.1", "known_error": "In our tests on 28 metals, its plasma frequencies missed the measured ones by 13% in the median and were mostly too high, most of all in the magnets Fe and FeSn, at 1.7 and 2.6 times the measured."}, "notes": ["BoltzTraP2 interpolated the bands from 7718 irreducible k-points. The sums over the Fermi surface are at 300 K, without spin–orbit coupling. The plasma frequency is Drude's, unscreened. All electrons are taken to have one mean free path λ, which isn't calculated. Correlations that make electrons heavier are left out.", "These are the figures of the magnetic order that is given, and can change much with that order.", "The remaining notes are on the crystal's structure and ground state.", "r²SCAN puts the magnetic metals Cr, Fe and Co too low in energy beside many of their compounds, so one that has been made can seem unstable, most of all where that element is among its competing phases.", "r²SCAN can give a metal moments that are too large, or that the real one lacks, and can choose the wrong order."], "caution": "The crystal's structure or ground state is in some doubt; see the notes after the results.", "structure": {"cell": {"a": 8.135, "b": 3.606, "c": 10.47, "beta": 95.18}, "sites": [["Co", "2a", 0, 0, 0], ["Ni", "4i", 0.082, 0, 0.7727], ["Ni", "4i", 0.229, 0, 0.3055], ["Ni", "4i", 0.3032, 0, 0.076], ["Ni", "4i", 0.4643, 0, 0.6203], ["Rh", "4i", 0.153, 0, 0.5409], ["Rh", "4i", 0.3903, 0, 0.8486]], "relaxed_in": "r²SCAN", "starting_structure": "a calculated one from the Alexandria database"}, "values": {"plasma_frequency_eV": 4.21, "rms_fermi_velocity_1e5_m_per_s": 2.88, "resistivity_times_mean_free_path_1e-16_ohm_m2": 10.4, "lowest_plasma_frequency_eV": 3.7, "highest_plasma_frequency_eV": 4.61, "resistivity_times_mean_free_path_along_best_axis_1e-16_ohm_m2": 9.58, "resistivity_times_mean_free_path_along_worst_axis_1e-16_ohm_m2": 11.6, "spin_polarisation_of_current_percent": 31}, "ground_state": {"method": "r²SCAN", "program": "dft", "energy_above_hull_meV_per_atom": 7, "magnetic_order": "ferromagnetic"}, "notes_on_the_results": {"notes": ["The plasma frequency is 4.61 eV at 9° from the normal to the ab plane, 4.26 along b and 3.70 at 9° from a, with a root mean square of 4.21.", "The resistivity times λ is 9.58 × 10⁻¹⁶ Ω m² along b, 10.1 at 6° from [101] and 11.6 at 20° from [10−1], with a harmonic mean of 10.4.", "The mean plasma frequency is 3.41 eV for the majority spin and 2.46 eV for the minority spin, which add in squares. In these sums the two spins have 0.20 and 0.76 states per eV and atom, with root-mean-square velocities of 5.16 and 1.90 × 10⁵ m/s. With one relaxation time, the current's spin polarisation is 31%, in favour of the majority spin.", "The remaining notes are on the crystal's structure and ground state.", "The ground state leaves out spin–orbit coupling, which is strong on Rh, and can change or remove the moments, and with them the order and any gap."]}, "run_times": {"this_property": ["r²SCAN single point with band energies, 50 runs (13 atoms, 640 k-points, spin-polarised): from 49 s (bands at 148 k-points) to 2.6 min (bands at 246 k-points) on 16 vCPUs, summing to 56 min.", "BoltzTraP2, band interpolation and Boltzmann transport, 4 runs (13 atoms): from 19 s (24 bands, 352 irreducible k-points) to 55 s (24 bands, 2,684 irreducible k-points) on 4 vCPUs (AMD EPYC), summing to 2.0 min.", "BoltzTraP2, band interpolation and Boltzmann transport (13 atoms, 24 bands, 7,718 irreducible k-points): 2.9 min on 32 vCPUs (Intel Xeon).", "Together these used 17 vCPU-hours."]}}